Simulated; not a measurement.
{"formula": "Yb2NpO6", "space_group": "P4_2/mnm", "property": "Mössbauer parameters", "of": {"nucleus": "237Np"}, "method": {"name": "r²SCAN", "program": "dft", "known_error": "In our tests its isomer shifts missed 6 measured ones by 6 mm/s on average, of a range of 92."}, "notes": ["The parameters are for atoms at rest. They are calculated with harder PAW data than usual. Velocities are for the γ ray of 59.54 keV. They are calculated without the U, on the structure and in the magnetic order that r²SCAN+U gave. The coupling is eQVzz, for the ground level's tabulated quadrupole moment Q of +3886 mb (Stone, IAEA, INDC(NDS)-0833, 2021).", "The isomer shift is against NpAl₂, from the density at the nucleus by a straight line that is fitted to the measured shifts of 6 sites. So few sites, of which only one is in a metal, make the known error itself unsure. The one of Np(VI) was missed by 16 mm/s when it was left out of the fit. We haven't compared this nucleus's calculated couplings with measured ones.", "Spin–orbit coupling is left out, which can move the gradients at and beside Yb and Np. In our tests it moved some heavy elements' by next to nothing, and Bi's in Bi₂Se₃ by over half.", "The gradients are those of the magnetic state, whose order, uneven filling of the orbitals or slight distortion can give a site a gradient or an asymmetry that the structure's symmetry forbids.", "The line was fitted to shifts from −57 to +35 mm/s, so one outside that range may be further off.", "The remaining notes are on the crystal's structure and ground state.", "r²SCAN binds trivalent Yb too weakly, by about 0.6 eV for each Yb atom beyond its usual error, and divalent YbCl₂ by 0.4, in our tests against measurement. It also puts Yb's filled 4f levels too high, which narrows the gap of a compound of divalent Yb or closes it.", "The ground state's moments on neptunium are the spins alone, without the orbital moments that spin–orbit coupling brings. The real moments on neptunium, and their order, may be quite different, or they may vanish.", "Beside the open 4f shell of trivalent Ce, Eu or Yb, the gap in r²SCAN+U usually opens at the 4f levels, and was 4 to 8 times too narrow in our tests on five oxides.", "With spin–orbit coupling a gap in r²SCAN+U is usually too narrow, so it needn't be nearer the real one than the gap without.", "r²SCAN+U can choose the wrong magnetic order, or give one to a crystal that really has none."], "caution": "The crystal's structure or ground state is in some doubt; see the notes after the results.", "values": {"sites": {"Np": {"isomer_shift_mm_per_s": -60, "quadrupole_coupling_mm_per_s": null}}}, "structure": {"cell": {"a": 5.001, "c": 10.181}, "sites": [["Yb", "4e", 0, 0, 0.3342], ["Np", "2a", 0, 0, 0], ["O", "4f", 0.2953, 0.2953, 0], ["O", "8j", 0.3143, 0.3143, 0.3431]], "relaxed_in": "r²SCAN+U (U = 1 eV on Np)", "starting_structure": "a guess, made by putting other elements into another crystal's structure, and relaxing or resizing it with learned potentials"}, "ground_state": {"method": "r²SCAN+U", "program": "dft", "energy_above_hull_meV_per_atom": 6, "magnetic_order": "ferrimagnetic", "kind_of_order_is_decided_in_this_method": false}, "notes_on_the_results": {"notes": ["At Np the calculation gives a quadrupole coupling eQVzz of +92.31 mm/s, from Vzz = +47.2 at right angles to c and η = 0.74, with Vzz in 10²¹ V/m².", "No quadrupole coupling is given as a value, since the f shell may be partly filled, and this calculation can't be relied on for which of its orbitals are filled.", "No hyperfine field is given, since at Np it usually comes mostly from the 5f electrons' orbital moment, which needs spin–orbit coupling.", "The remaining notes are on the crystal's structure and ground state.", "The magnetic order is undecided, since the lowest states are too close to rank with confidence.", "The gap depends on the order: in r²SCAN+U and on the same k-points, another state, with opposed spins and no net moment, has a gap that is 0.07 eV wider.", "The electrons with a U may settle in several states, and this is the lowest that a search found in this cell."]}, "run_times": {"this_property": ["r²SCAN single point, 2 runs (18 atoms, spin-polarised): 72 s (75 k-points) and 8.9 min (144 k-points) on 4 vCPUs.", "r²SCAN single point with electric field gradients, 3 runs (18 atoms, 144 k-points, spin-polarised, 800 eV cutoff): 8.6 to 12 min each on 4 vCPUs (Intel Xeon), summing to 32 min.", "Together these used 2.8 vCPU-hours."]}}